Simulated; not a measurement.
{"formula": "B2AsP", "space_group": "I-42d", "property": "surface energy and band edges", "of": {"face": "(1 0 1)", "termination": "half a plane of B, with As at 0.52 Å beneath it as cut"}, "method": {"name": "r²SCAN on a slab, with HSE06 for the band edges that are marked so", "program": "dft", "known_error": "In our tests on ten faces, ionisation energies were on average 0.4 eV off in HSE06 and 0.8 in r²SCAN, and up to 1.1 and 1.7 too low (MgO), and seven faces' affinities 0.3 and 0.4 eV off on average, and up to 0.9 and 1.2; the surface energy is untested."}, "notes": ["The band edges are the crystal's own, and leave out the face's states in the gap.", "The cut leaves half of one plane on each side, and a face that ends in a whole plane can have very different values.", "The cut breaks 12.4 B–As (2.07 Å) and 4.1 B–P (1.97 Å) bonds per nm², for the two new faces together.", "The slab is bare and stoichiometric. A learned potential (PET-OMat) chose its cut and starting positions, from which r²SCAN relaxed it, with its middle held. A reconstruction may have been missed.", "The remaining notes are on the crystal's structure and ground state.", "The gap in r²SCAN is typically 20 to 30% too narrow, by our tests."], "caution": "Some of these results are doubtful; see the notes after them.", "structure": {"cell": {"a": 4.659, "c": 9.305}, "sites": [["B", "8d", 0.2684, 0.25, 0.125], ["As", "4a", 0, 0, 0], ["P", "4b", 0, 0, 0.5]], "relaxed_in": "r²SCAN", "starting_structure": "a calculated one from the Alexandria database", "slab": {"atoms": 80, "thickness_A": 20.8, "surface_cell": {"a": 4.66, "b": 10.41, "gamma": 90.0}}}, "values": {"surface_energy_J_per_m2": 2.16, "ionisation_energy_eV": 5.19, "electron_affinity_eV": 3.82, "ionisation_energy_hse06_eV": 5.42, "electron_affinity_hse06_eV": 3.56, "gap_at_face_eV": 0.54, "empty_surface_states_below_conduction_bottom_eV": 0.83, "tensile_surface_stress_averaged_over_directions_N_per_m": 5.0, "outer_atoms_move_out_from_slab_middle_A": {"B": -0.7}}, "ground_state": {"method": "r²SCAN", "program": "dft", "energy_above_hull_meV_per_atom": 17, "magnetic_order": "none"}, "notes_on_the_results": {"notes": ["Relaxing forms new B–B bonds of 1.87 Å.", "It moves B atoms by up to 1.2 Å, so the values are of a face that has rearranged, and may no longer end as it was cut.", "Another cut of this face gives 2.27 J/m², as the mean of its two sides.", "Another cut of this face gives 2.11 J/m², as the mean of its two sides."]}, "run_times": {"this_property": ["The learned potential PET-OMat, first guess at the structure, which DFT may not use (8 atoms): 8 s on 4 vCPUs (AMD EPYC).", "The learned potential PET-OMat, screening and relaxations of candidate slabs, 4 runs (at most 128 atoms): from 21 s (1 face) to 3.7 min (13 faces) on 16 vCPUs (Intel Xeon), summing to 5.4 min.", "r²SCAN relaxation in a fixed cell, 2 runs (cell with vacuum): 28 s (32 atoms, 9 k-points, 5 steps) and 2.8 min (48 atoms, 8 k-points, 8 steps) on 4 vCPUs (Intel Xeon).", "r²SCAN relaxation in a fixed cell, 9 runs (cell with vacuum): from 17 s (24 atoms, 12 k-points, 8 steps) to 98 s (40 atoms, 56 k-points, 7 steps) on 16 vCPUs, summing to 7.8 min.", "r²SCAN single point, 13 runs: from 9 s (8 atoms, 150 k-points) to 3.2 min (16 atoms, 1,120 k-points) on 4 vCPUs, summing to 10 min.", "r²SCAN single point, 19 runs: from 11 s (24 atoms, 20 k-points, cell with vacuum) to 3.3 min (80 atoms, 70 k-points, cell with vacuum) on 16 vCPUs (AMD EPYC), summing to 17 min.", "r²SCAN single point with band energies, 4 runs (cell with vacuum): from 79 s (48 atoms, 25 k-points, bands at 38 k-points) to 2.7 min (80 atoms, 20 k-points, bands at 29 k-points) on 16 vCPUs (AMD EPYC), summing to 7.5 min.", "r²SCAN single point with band energies, 2 runs (8 atoms, bands at 1 k-point): 6 s (147 k-points) and 6 s (75 k-points) on 4 vCPUs (AMD EPYC).", "HSE06 single point with band energies (8 atoms, 147 k-points, bands at 4 k-points): 21 s on 16 vCPUs (AMD EPYC).", "HSE06 single point, 5 runs (cell with vacuum): from 3.8 min (32 atoms, 9 k-points) to 30 min (48 atoms, 8 k-points) on 16 vCPUs (AMD EPYC), summing to 54 min.", "Together these used 25 vCPU-hours.", "These runs were for 6 cuts of its faces together."]}}